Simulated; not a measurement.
{"what": "Modifying a surface, as before an etch: added HCl, on bare amorphous Al₂O₃", "coverage": "11 HCl molecules in the cell, which is 9.9 per nm²", "series": "The coverage changes, through 1, 3, 6, 8, 11 and 16 in the cell.", "method": "Plane-wave PAW DFT in our DFT code, with a smooth cutoff centred on 570 eV, a Γ-centred 2×2 mesh, a dipole correction, and Gaussian smearing of 0.02 eV, extrapolated to zero. Slabs and gases were relaxed in r²SCAN+rVV10. RPBE, rev-vdW-DF2 and HSE06 are single points on the r²SCAN+rVV10 structures and lattice, and of those only rev-vdW-DF2 has dispersion. The cell keeps the untreated lattice, so a modified layer can be strained. Energies have no zero-point, thermal or spin–orbit terms, and none is a barrier. Each slab's energy had a search for lower electronic states, spin-polarised ones included (a lighter one in HSE06). Each gas is the lowest of a few shapes, in each functional's own lowest spin, which needn't be the measured ground state.", "starting_surface": "Al₃₆H₆O₅₇, over 110.9 Å². The slab was cut from a glass that the learned potential PET-MAD-S 1.6 quenched from the melt, and that r²SCAN+rVV10 relaxed to zero stress. Its lower part is held, and carries three split water molecules. That potential placed the water, and annealed the slab, and r²SCAN+rVV10 then chose among several forms. This is one patch of 1.1 nm² of one glass, whose sites differ from each other and from other patches'.", "search": "Basin hopping with short anneals, on the learned potentials PET-MAD-XS and PET-MAD-S (1.6), which have no spin, tried 13,938 structures, with the added atoms on the surface, in its bonds and beneath it. From the lowest, 200 more were tried on another learned potential. The lowest structures at a neighbouring coverage (after a further search) and with other added elements were also tried here, first on a learned potential. The structure shown was missed by this coverage's own search, and made from the lowest with another element in the added one's place. The surface's own atoms could move, but none was added or lost. A structure didn't count if a molecule had come off (but for a hydride that hydrogen bonds hold), if two like added atoms had bonded, if one lay among the held atoms, or if it stood over 6 Å above the starting top. DFT calculated 28 of them and relaxed 18, with PET-MAD-S choosing the optimiser's steps. The lowest in this cell needn't be the real surface's form, nor one that it can reach.", "known_errors": "This surface's values haven't been checked against measurements. On elemental metals, r²SCAN+rVV10 overbound 14 measured adatoms by a mean 12% of their bonds (0.41 eV), and RPBE erred by 5%. Against nine measured enthalpies of reactions among main-group gases, the bare electronic energies were off by a mean 2% (0.16 eV) in r²SCAN+rVV10, 8% in RPBE, 5% in rev-vdW-DF2 and 2% in HSE06. Against four of tungsten's fluorides, which also lack spin–orbit coupling, r²SCAN+rVV10 overbound by a mean 7% (0.9 eV). Removal energies haven't been checked against measurements, and aren't etch rates. They can jump by several eV between coverages, with how well the hole heals. Of about 1,600 whose remaining atoms another calculation also reached, a fifth were over 10% lower with the rest in its lowest known form. RPBE's removal energies can be far below the others'. In one test each on Si, TiN and HfO₂, relaxing the slabs in RPBE at its own volume raised them by 1, 5 and 19% (up to 0.65 eV), which closed under a fifth of that difference. A second search, twice as hard and from another seed, ended over 0.05 eV a cell above or below the first in 3 of 78 plain overlayers, and in 33 of 76 rebuilt layers. Those 33 differed by a median 3% of the mean reaction energy (0.04 eV), and four by over 10%. On the same structures and one k-point, VASP differed from our DFT code by a mean 0.7% in both 173 reaction energies (0.01 eV) and 100 removal energies (0.03 eV). Lower structures can still have been missed. A rebuilt layer's shift of levels depends on the structure that its search ended in, which all the methods share. In 76 such layers a second search moved it by a mean 22% (0.24 eV) in r²SCAN+rVV10, and by up to 2 eV, with a change of sign. It moved 78 plain overlayers' shifts by a mean 4%, and seven of those by 0.05 to 0.5 eV.", "lowest_structure_in_r²SCAN+rVV10": "Back bonds broken in the cell: 15. Added atoms that lie beneath a neighbour, other than H on N, O or a halogen: 2. Atoms other than H, N, O, S and halogens that lie over 1.2 Å from the starting places that they best match: 4 Al (up to 5.4 Å; 3 lifted by over 1.5 Å, and at most 4.2). Still whole: 0 of the 11 HCl. New bonds among the surface's own atoms: 9 Al–O. Formed, and still on the surface: 1 H₂O (1 bonded to an atom of the surface).", "reaction_energies_eV (negative is downhill)": [{"reaction": "HCl(g) → HCl(surface, split or whole)", "mean_from_the_starting_surface": {"r²SCAN+rVV10": -1.21, "RPBE": -0.71, "rev-vdW-DF2": -1.08, "HSE06": -1.0}, "methods_on_its_sign": "they agree", "mean_from_8_to_11_in_the_cell": {"r²SCAN+rVV10": -0.56, "RPBE": -0.23, "rev-vdW-DF2": -0.49, "HSE06": -0.42}}], "taking_off_an_atom": {"about": "The energy to take one atom of the surface into the gas, alone or with ligands from within 5 Å. PET-MAD-S ranked up to 12 unlike atoms that have enough within that reach, mostly with only their own and the nearest others, and DFT relaxed what the easiest of those left behind. That had no further search, so each value is an upper bound on its reaction's energy in this cell. A lone atom was taken from a modified site. Bonds and moves are net changes, since a like atom can drop into the hole. Only these products were tried.", "from_this_surface": [{"leaves_as": "AlCl₃(g)", "its_unpaired_electrons_in_r²SCAN+rVV10": 0, "energy_eV": {"r²SCAN+rVV10": 1.84, "RPBE": 0.47, "rev-vdW-DF2": 1.65, "HSE06": 1.1}, "methods_on_the_sign": "they agree", "bonds_cut": {"Al–Cl": 1}, "its_ligands": "It had 3 of its 3 ligands already.", "atoms_tried": 4, "largest_move_of_the_rest_Å": 0.61}, {"leaves_as": "H₂O(g)", "its_unpaired_electrons_in_r²SCAN+rVV10": 0, "energy_eV": {"r²SCAN+rVV10": 1.58, "RPBE": 0.69, "rev-vdW-DF2": 1.41, "HSE06": 1.12}, "methods_on_the_sign": "they agree", "bonds_cut": {"Al–O": 1}, "its_ligands": "It had 2 of its 2 ligands already.", "atoms_tried": 8, "largest_move_of_the_rest_Å": 1.1}]}, "the_modified_layer": {"about": "All in r²SCAN+rVV10, as means over each group. For the surface's own atoms, two numbers are the values before and after the modification. Bonds are judged by distance. A back bond joins two of the starting surface's atoms, other than H and terminal groups, and counts as broken once it's 25% longer or another atom has gone into it. ICOHP (more negative for a stronger covalent bond, and not a bond energy) and the bond order ICOBI come from our DFT code's own, still provisional projection, and compare only between bonds of the same elements. Bader's charges are left out where their basins are in doubt. Löwdin's depend on the projection, and show only trends.", "added_atoms": [{"atoms": "7 Cl, bonded to 1 Al", "height_over_those_Å": 0.89, "Bader_charge_e": -0.82, "Löwdin_charge_e": -0.31, "Cl–Al": {"length_Å": 2.131, "range_Å": [2.07, 2.2], "ICOHP_eV": -6.89, "ICOBI": 0.82}}, {"atoms": "2 Cl, bonded to 2 Al", "height_over_those_Å": 1.17, "Bader_charge_e": -0.84, "Löwdin_charge_e": -0.23, "Cl–Al": {"length_Å": 2.396, "range_Å": [2.25, 2.56], "ICOHP_eV": -4.1, "ICOBI": 0.46}}, {"atoms": "2 Cl, bonded to 1 Al, with at least one of those over 0.6 Å above it", "height_over_those_Å": -0.99, "Bader_charge_e": -0.81, "Löwdin_charge_e": -0.31, "Cl–Al": {"length_Å": 2.157, "ICOHP_eV": -6.24, "ICOBI": 0.74}}, {"atoms": "11 H, bonded to 1 O", "height_over_those_Å": 0.49, "Bader_charge_e": 0.63, "Löwdin_charge_e": 0.41, "H–O": {"length_Å": 0.976, "ICOHP_eV": -9.05, "ICOBI": 0.74}}], "lowest_and_highest_added_atom_over_the_starting_top_Å": [-3.24, 4.53], "mean_distance_to_the_nearest_like_added_atom_Å": {"H": 2.65, "Cl": 3.45}, "the_surface's_atoms": [{"atoms": "4 Al, bonded to 1 Cl of the added atoms", "rise_Å": 0.14, "Bader_charge_e": [2.58, 2.58], "change_of_Löwdin_charge_e": -0.13, "back_bonds_an_atom": {"before": 4.2, "kept": 4.0, "broken": 0.2, "new": {"O": 0.2}}, "kept_back_bonds": {"to": "O", "length_Å": [1.79, 1.837], "ICOHP_eV": [-5.95, -5.27], "ICOBI": [0.549, 0.466]}}, {"atoms": "1 lifted Al, bonded to 2 Cl of the added atoms", "rise_Å": 2.3, "Bader_charge_e": [2.58, 2.53], "change_of_Löwdin_charge_e": -0.29, "back_bonds_an_atom": {"before": 4.0, "kept": 0.0, "broken": 4.0, "new": {"O": 2.0}}}, {"atoms": "1 lifted Al, bonded to 3 Cl of the added atoms", "rise_Å": 3.87, "Bader_charge_e": [2.56, 2.5], "change_of_Löwdin_charge_e": -0.39, "back_bonds_an_atom": {"before": 4.0, "kept": 1.0, "broken": 3.0}, "kept_back_bonds": {"to": "O", "length_Å": [1.689, 1.831], "ICOHP_eV": [-7.65, -4.7], "ICOBI": [0.731, 0.435]}}, {"atoms": "1 lifted Al, bonded to 4 Cl of the added atoms", "rise_Å": 4.2, "Bader_charge_e": [2.57, 2.47], "change_of_Löwdin_charge_e": -0.48, "back_bonds_an_atom": {"before": 4.0, "kept": 0.0, "broken": 4.0}}, {"atoms": "8 O, bonded to 1 H of the added atoms", "rise_Å": 0.0, "Bader_charge_e": [-1.72, -1.52], "change_of_Löwdin_charge_e": 0.12, "back_bonds_an_atom": {"before": 2.8, "kept": 1.9, "broken": 0.9, "new": {"Al": 0.1}}, "kept_back_bonds": {"to": "Al", "length_Å": [1.788, 1.842], "ICOHP_eV": [-6.0, -5.35], "ICOBI": [0.56, 0.46]}}, {"atoms": "1 lifted O, bonded to 1 H of the added atoms", "rise_Å": 2.33, "Bader_charge_e": [-1.69, -1.53], "change_of_Löwdin_charge_e": 0.08, "back_bonds_an_atom": {"before": 2.0, "kept": 1.0, "broken": 1.0, "new": {"Al": 1.0}}, "kept_back_bonds": {"to": "Al", "length_Å": [1.689, 1.831], "ICOHP_eV": [-7.65, -4.7], "ICOBI": [0.731, 0.435]}}, {"atoms": "1 O, bonded to 2 H of the added atoms", "rise_Å": -0.09, "Bader_charge_e": [-1.69, -1.32], "change_of_Löwdin_charge_e": 0.26, "back_bonds_an_atom": {"before": 2.0, "kept": 1.0, "broken": 1.0}, "kept_back_bonds": {"to": "Al", "length_Å": [1.675, 2.001], "ICOHP_eV": [-7.85, -4.25], "ICOBI": [0.827, 0.36]}}], "broken_back_bonds_in_the_cell": 15}, "levels_eV": {"about": "The edges are the highest filled and lowest empty levels on the mesh, from the vacuum over the top face. The whole slab's are often states of its untreated back, so the upper half's take only levels with a third or more of their weight above about the starting slab's middle, and can jump by 1 eV or more as a level crosses that share. They are a thin slab's, which may be surface states, and aren't the bulk's ionisation energy or electron affinity.", "edges": {"r²SCAN+rVV10": {"before": {"whole_slab": [-7.21, -2.87], "upper_half": [-7.21, -2.87]}, "after": {"whole_slab": [-8.34, -4.6], "upper_half": [-8.34, -3.64]}}, "HSE06": {"before": {"whole_slab": [-8.04, -2.64], "upper_half": [-8.04, -2.64]}, "after": {"whole_slab": [-8.98, -4.47], "upper_half": [-8.98, -3.62]}}}, "rise_of_the_vacuum_level_over_the_held_atoms'_potential": {"r²SCAN+rVV10": 1.95, "RPBE": 2.0, "rev-vdW-DF2": 1.84, "HSE06": 2.02}}, "other_structures": {"others_that_r²SCAN+rVV10_relaxed_to_within_0.01_to_0.2_eV_a_cell": 0, "some_with_other_sites_or_bonds (which needn't be the next lowest)": [{"r²SCAN+rVV10_energy_above_this_one_eV_a_cell": 0.24, "added_atoms": "11 H bonded to 1 O; 6 Cl bonded to 1 Al; 3 Cl bonded to 1 Al, with at least one of those over 0.6 Å above it; 1 Cl bonded to 2 Al; 1 Cl bonded to 2 Al, with at least one of those over 0.6 Å above it. Broken bonds of the surface's own: 14. New ones: 8."}, {"r²SCAN+rVV10_energy_above_this_one_eV_a_cell": 0.64, "added_atoms": "11 H bonded to 1 O; 9 Cl bonded to 1 Al; 1 Cl bonded to 1 Al, with at least one of those over 0.6 Å above it; 1 Cl bonded to 2 Al. Broken bonds of the surface's own: 19. New ones: 12."}, {"r²SCAN+rVV10_energy_above_this_one_eV_a_cell": 0.98, "added_atoms": "11 H bonded to 1 O; 10 Cl bonded to 1 Al; 1 Cl bonded to 2 Al. Broken bonds of the surface's own: 16. New ones: 6."}]}, "structure": {"about": "Relaxed in r²SCAN+rVV10, in Cartesian Å, and without its 35 deepest atoms.", "cell": [[10.363, 0.0, 0.0], [-0.074, 10.699, 0.0], [0.0, 0.0, 30.0]], "added": ["Cl 1.15 2.14 16.62", "Cl 5.97 7.91 16.40", "Cl 0.54 10.05 14.47", "Cl 9.03 2.47 14.18", "Cl 6.96 5.76 13.85", "Cl 1.49 5.12 13.73", "Cl 4.64 3.31 13.71", "Cl 7.65 9.13 13.47", "Cl 4.36 8.12 13.24", "H 2.18 1.18 13.15", "H 8.81 7.53 12.52", "H 0.53 8.70 12.31", "H 9.11 3.73 12.22", "H 3.66 6.68 11.76", "H 7.71 0.99 11.76", "H 0.84 5.54 11.75", "H 5.73 9.32 11.55", "Cl 3.76 0.48 11.54", "Cl 9.92 0.75 11.47", "H 1.12 9.14 10.93", "H 0.99 3.27 10.75", "H 3.91 8.44 8.85"], "others": ["Al 0.50 1.48 14.75", "Al 6.19 7.81 14.34", "O 1.76 1.98 13.51", "Al 2.66 3.45 13.05", "O 9.03 6.78 11.95", "Al 7.61 5.68 11.64", "O 8.73 4.18 11.45", "O 0.76 8.36 11.42", "O 6.92 1.37 11.34", "O 2.59 3.53 11.27", "O 6.28 4.52 11.09", "O 3.72 6.14 10.95", "O 6.55 6.91 10.78", "O 0.86 5.68 10.77", "O 6.06 9.55 10.66", "Al 6.77 2.95 10.56", "Al 9.97 7.08 10.41", "Al 5.30 5.70 10.25", "Al 2.50 5.07 10.13", "Al 5.74 0.52 10.07", "Al 3.59 2.55 10.04", "O 0.43 3.10 9.96", "O 8.75 8.59 9.88", "Al 7.02 8.31 9.85", "O 5.31 2.23 9.83", "Al 9.39 4.15 9.65", "Al 0.65 1.30 9.64", "O 8.81 5.89 9.50", "O 1.05 10.22 9.48", "O 3.80 4.11 9.25", "O 7.98 3.08 9.25", "O 2.40 1.55 9.17", "Al 10.05 9.27 8.93", "O 0.39 7.61 8.83", "O 2.97 8.63 8.73", "Al 2.69 10.52 8.64", "O 7.08 0.44 8.63", "O 4.52 10.61 8.62", "O 5.29 5.89 8.56", "O 2.29 5.74 8.49", "O 9.81 1.26 8.25", "O 6.33 8.39 8.16", "Al 1.96 7.34 8.07", "Al 8.10 1.78 8.07", "O 9.98 4.50 7.84", "Al 8.88 5.91 7.67", "Al 5.93 10.11 7.67", "Al 4.01 4.95 7.60", "O 9.97 9.60 7.25", "Al 5.88 6.84 7.18", "O 7.27 5.50 7.12", "O 1.94 10.63 6.96", "Al 0.95 4.02 6.78", "Al 0.23 0.58 6.74", "O 4.10 6.63 6.67", "O 2.73 4.05 6.62", "O 7.60 2.53 6.50", "O 9.01 7.10 6.36", "O 1.59 7.61 6.33", "O 0.80 2.33 6.24", "O 5.13 4.17 6.17", "Al 10.31 8.27 6.16", "Al 6.88 4.15 6.11", "O 5.97 10.43 5.97"]}, "beyond_DFT": {"method": "The RPA is exact exchange and the random-phase approximation's correlation on PBEsol's orbitals, in our DFT code, as single points without spin on the r²SCAN+rVV10 structures, and rSE adds renormalised single excitations. The slabs have one shifted k-point, or 2×2 where that needed a large correction, and 10 Å or more of vacuum, and the response a cutoff of 200 eV, with our DFT code's own corrections for the mesh and that cutoff. A 2×2 mesh moved three such energies by at most 2%, and six with large corrections by 1 to 22% (about 0.02 eV at most). 400 eV moved three on Si(100) by about 1%. These values haven't been checked against measurements.", "k_mesh": "1×1", "reaction": "HCl(g) → HCl(surface, split or whole)", "mean_from_the_starting_surface_eV": {"RPA": -1.03, "RPA+rSE": -1.07}}, "run_times": ["r²SCAN+rVV10 relaxation of the starting surface in our DFT code, with other functionals' single points (99 atoms): 1,185 s on 16 vCPUs (Intel Xeon).", "r²SCAN+rVV10 relaxations of a gas in our DFT code, with other functionals' single points, 3 runs (2 to 4 atoms): 64 to 800 s each on 8 vCPUs (AMD EPYC).", "relaxations with the treatment undone, on the learned potential PET-MAD-S (1.6): 42 s on 16 vCPUs (Intel Xeon 6975P-C).", "HSE06 single points in our DFT code, from r²SCAN+rVV10's states (99 atoms): 407 s on 32 vCPUs (Intel Xeon).", "basin hopping on the learned potentials PET-MAD-XS and PET-MAD-S (1.6), 7 runs (121 atoms): 3,242 to 6,976 s each on 16 vCPUs (AMD EPYC, Intel Xeon).", "random changes to structures, with no calculation: 10 s on 4 vCPUs (AMD EPYC).", "relaxations with a learned potential, and not DFT, 8 runs (121 atoms): 2 to 48 s each on one shared H100.", "r²SCAN+rVV10 relaxations of a coverage's candidates in our DFT code, with other functionals' single points, 4 runs (121 atoms): 582 to 7,414 s each on 16 vCPUs (AMD EPYC, AMD EPYC 9755, Intel Xeon).", "r²SCAN+rVV10 relaxations of the surfaces that products leave behind, in our DFT code, with other functionals' single points (118 atoms): 1,511 s on 16 vCPUs (AMD EPYC 9755).", "HSE06 single points in our DFT code, from r²SCAN+rVV10's states (121 atoms): 66 s on one H100.", "the RPA on PBEsol's orbitals, in our DFT code, 3 runs (2 to 121 atoms): 12 to 58 s each on one H100."]}